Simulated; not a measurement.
{"formula": "NaMgBeF5", "space_group": "C2/c", "property": "band gap", "method": {"name": "HSE06, without phonons or spin–orbit coupling, but for the values that name the coupling", "program": "dft"}, "notes": ["HSE06's band edges were sought on its k-mesh, at points where the ground state's bands lie at or near their edges, and where its own levels pointed to a narrower gap. So a place that symmetry doesn't fix is usually taken from those bands, and is only rough.", "Coordinates of k are in the reciprocal axes of the conventional cell."], "structure": {"cell": {"a": 6.472, "b": 8.521, "c": 7.062, "beta": 113.82}, "sites": [["Na", "4e", 0, 0.3369, 0.25], ["Mg", "4a", 0, 0, 0], ["Be", "4e", 0, 0.6819, 0.25], ["F", "4e", 0, 0.0818, 0.25], ["F", "8f", 0.1058, 0.2121, 0.6325], ["F", "8f", 0.1772, 0.4295, 0.9081]], "relaxed_in": "r²SCAN", "starting_structure": "a calculated one from the Alexandria database"}, "values": {"band_gap_eV": 9.53, "gap_type": "indirect, but nearly direct", "valence_top_at": "near k = (0.32, 0, −0.18)", "conduction_bottom_at": "Γ", "least_direct_gap_eV": 9.54, "least_direct_gap_at": "Γ", "band_gap_with_spin_orbit_eV": 9.53}, "ground_state": {"method": "r²SCAN", "program": "dft", "energy_above_hull_meV_per_atom": 0, "band_gap_eV": 8.12, "magnetic_order": "none"}, "notes_on_the_results": {"notes": ["Spin–orbit coupling doesn't change the gap in r²SCAN on this structure, and so is taken not to change HSE06's."], "on_the_method": {"known_error": "In our tests on 19 halides to which it gave over 6 eV, HSE06 was 2 eV narrower than the measured gap on average."}}, "run_times": {"this_property": ["HSE06 single point with band energies (16 atoms, 30 k-points, bands at 5 k-points): 12 s on 16 vCPUs (AMD EPYC).", "r²SCAN+SOC single point with band energies (16 atoms, 48 k-points, with a search for the band edges over many further k-points): 11 s on 16 vCPUs (AMD EPYC).", "Together these used 6.1 vCPU-minutes.", "Of these, the runs added for a study of the band edges with spin–orbit coupling (methods run: r²SCAN+SOC) used 2.9 vCPU-minutes.", "A calculation may also rest on runs that weren't added for it."]}}